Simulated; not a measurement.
{"formula": "MgMnVO4", "space_group": "C222_1", "property": "relaxed structure and formation energy", "method": {"name": "r²SCAN+U (U = 1.7 eV on Mn and 1 eV on V)", "program": "dft", "known_error": "On oxides and halides with a U in our tests, it missed measured formation enthalpies by 0.03 eV per atom and volumes by 1% on average. Its competing phases and elements may have used any of our builds. Put on one zero, their energies agreed within 0.13 meV per atom in nine of ten, but about one magnetic run in fifty ended in another state."}, "notes": ["A learned potential took the relaxation's first steps, and DFT finished it. No distortion of lower symmetry was looked for, except any that an order of spins or orbitals brings, so the crystal may be unstable against one.", "The hull is built from a list of measured and predicted phases of these elements, in the same method. Most of those were relaxed by a learned potential and then loosely by DFT, which in a few left the potential's cell as it was.", "The energies of the metals with a U, and of O₂, F₂ and Cl₂, each have a shift that is fitted to measured formation enthalpies.", "A label such as Mn1 counts that element's sites, in the structure's order.", "The formation energy is relative to hcp Mg, Mn's fitted energy, V's fitted energy and O₂'s fitted energy.", "Its gap is called direct or indirect in the zone of the magnetic cell, which is twice as large as the crystal's primitive cell and folds its bands.", "In our tests on oxides, the gap in r²SCAN with a U missed measured ones by 0.5 eV on average, and was about as often too wide as too narrow.", "r²SCAN+U can choose the wrong magnetic order, or give one to a crystal that really has none.", "With a U, an order of the d orbitals can distort a crystal far more than it really does."], "caution": "Some of these results are doubtful; see the notes after them.", "structure": {"cell": {"a": 8.303, "b": 8.592, "c": 8.548}, "sites": [["Mg", "8c", 0.1277, 0.1273, 0.1281], ["Mn", "4a", 0.7525, 0, 0], ["Mn", "4b", 0, 0.7533, 0.25], ["V", "8c", 0.1245, 0.3726, 0.3785], ["O", "8c", 0.1061, 0.3699, 0.1411], ["O", "8c", 0.1174, 0.1482, 0.3682], ["O", "8c", 0.1233, 0.3898, 0.6045], ["O", "8c", 0.1542, 0.1127, 0.8782]], "relaxed_in": "r²SCAN+U (U = 1.7 eV on Mn and 1 eV on V)", "before_relaxation": {"source": "a guess, made by putting other elements into another crystal's structure, and relaxing or resizing it with learned potentials", "space_group": "P4_122", "cell": {"a": 5.96, "c": 8.408}, "sites": [["Mg", "4a", 0, 0.256, 0], ["Mn", "4c", 0.2448, 0.2448, 0.375], ["V", "4b", 0.5, 0.2498, 0], ["O", "8d", 0.0353, 0.2652, 0.7536], ["O", "8d", 0.263, 0.4843, 0.9859]]}}, "values": {"formation_energy_eV_per_atom": -2.547, "energy_above_hull_meV_per_atom": 0, "band_gap_eV": 1.26, "gap_is_direct": false, "least_direct_gap_eV": 1.3, "density_g_per_cm3": 4.23, "volume_Å3_per_atom": 10.89, "magnetic_order": "antiferromagnetic", "kind_of_order_is_decided_in_this_method": true, "net_moment_μB_per_formula_unit": 0.0, "dimensions_of_bonding": 3, "is_polar": false, "nearest_neighbours_Å": {"V–O": 1.84, "Mn–O": 2.01, "Mg–O": 2.04}, "neighbours": {"Mg": "6 O at 2.04 to 2.15 Å [MgO₆ octahedron, angles 78 to 101°]", "Mn1 and Mn2": "4 O at 2.01 to 2.04 Å [MnO₄ tetrahedron, angles 105 to 115°]", "V": "6 O at 1.84 to 2.05 Å [VO₆ octahedron, uneven bonds, angles 81 to 97°]", "O1 and O3": "2 V at 1.92 to 2.05 Å, 1 Mn at 2.03 to 2.04 Å and 1 Mg at 2.08 to 2.10 Å", "O2 and O4": "1 V at 1.84 to 1.93 Å, 1 Mn at 2.01 to 2.04 Å and 2 Mg at 2.04 to 2.15 Å"}, "shortest_distances_of_other_pairs_Å": {"Mg–V": 2.96, "Mg–Mg": 2.97, "V–V": 3.02, "Mg–Mn": 3.44, "Mn–V": 3.46, "Mn–Mn": 3.64}, "lowest_mixture_of_other_formulas": [{"formula": "Mn3V2O8", "space_group": "Cmce", "share_of_atoms": 0.464, "formation_energy_eV_per_atom": -2.3, "structure_is_from": "the Materials Project"}, {"formula": "MgO", "space_group": "Fm-3m", "share_of_atoms": 0.286, "formation_energy_eV_per_atom": -3.047, "structure_is_from": "the Materials Project"}, {"formula": "MnV2O4", "space_group": "I4_1/a", "share_of_atoms": 0.25, "formation_energy_eV_per_atom": -2.418, "structure_is_from": "the Materials Project"}], "energy_above_that_mixture_meV_per_atom": -3}, "notes_on_the_results": {"notes": ["The crystal's relaxation began in space group P4_122 with 28 atoms in the primitive cell, and didn't keep that symmetry.", "Through its 6 O, Mg shares edges with 2 Mg and 4 V, and corners with 6 Mn. Through its 4 O, each Mn shares corners with 6 Mg and 6 V. Through its 6 O, V shares edges with 4 Mg and 2 V, and corners with 6 Mn.", "No other structure of this formula was found to lie lower.", "Occupations of the d shells' natural orbitals, out of 1 for each spin, with U = 1.7 eV on Mn and 1 eV on V: Mn2, majority 1.00, 0.99, 0.98 × 3 and minority 0.08 × 2, 0.07, 0.04, 0.03; Mn1, majority 1.00, 0.99, 0.98, 0.97 × 2 and minority 0.08 × 2, 0.07, 0.04 × 2; V, majority 0.99, 0.38, 0.29, 0.25, 0.22 and minority 0.31, 0.29, 0.17, 0.16, 0.11.", "The electrons with a U may settle in several states, and this is the lowest that a search found in this cell. The orbitals with a U have less symmetry than the starting structure, and the atoms were free to follow."]}, "run_times": {"relaxation_and_ground_state": ["The learned potential PET-OMat, first guess at the structure, which DFT may not use (28 atoms): 11 s on 4 vCPUs (AMD EPYC).", "r²SCAN+U single point, 9 runs (28 atoms, spin-polarised): from 23 s to 37 s (both of those: 36 k-points, light settings) on 4 vCPUs (AMD EPYC), summing to 4.5 min.", "r²SCAN+U single point, 59 runs (spin-polarised): from 12 s (28 atoms, 36 k-points, light settings) to 3.9 min (56 atoms, 128 k-points) on 16 vCPUs (AMD EPYC), summing to 39 min.", "r²SCAN+U search for the lowest filling of the orbitals, 3 runs (spin-polarised, light settings): from 93 s (56 atoms, 4 k-points) to 4.0 min (28 atoms, 8 k-points) on 4 vCPUs (AMD EPYC), summing to 9.5 min.", "r²SCAN+U relaxation, 9 runs (spin-polarised): from 35 s (28 atoms, 64 k-points, 7 steps) to 2.2 min (56 atoms, 36 k-points, 7 steps) on 16 vCPUs (AMD EPYC), summing to 12 min.", "r²SCAN+U single point with band energies, 2 runs (56 atoms, 96 k-points, spin-polarised): 3.9 min (bands at 33 k-points) and 4.7 min (bands at 90 k-points) on 16 vCPUs (AMD EPYC).", "Together these used 17 vCPU-hours."]}}